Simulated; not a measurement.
{"formula": "Ba3Sr2Au2", "space_group": "C2/m", "property": "plasma frequency and Fermi velocity", "method": {"name": "r²SCAN", "program": "The DFT code and BoltzTraP2 26.3.1", "known_error": "In our tests on 28 metals, its plasma frequencies missed the measured ones by 13% in the median and were mostly too high, most of all in the magnets Fe and FeSn, at 1.7 and 2.6 times the measured."}, "notes": ["BoltzTraP2 interpolated the bands from 1376 irreducible k-points. The sums over the Fermi surface are at 300 K, without spin–orbit coupling. The plasma frequency is Drude's, unscreened. All electrons are taken to have one mean free path λ, which isn't calculated. Correlations that make electrons heavier are left out.", "These are the figures of the magnetic order that is given, and can change much with that order."], "caution": "The crystal's structure or ground state is in some doubt; see the notes after the results.", "values": {"plasma_frequency_eV": 2.0, "rms_fermi_velocity_1e5_m_per_s": 3.13, "resistivity_times_mean_free_path_1e-16_ohm_m2": 41.7, "lowest_plasma_frequency_eV": 1.71, "highest_plasma_frequency_eV": 2.14, "resistivity_times_mean_free_path_along_best_axis_1e-16_ohm_m2": 36.7, "resistivity_times_mean_free_path_along_worst_axis_1e-16_ohm_m2": 52.2, "spin_polarisation_of_current_percent": 21}, "structure": {"cell": {"a": 14.807, "b": 4.348, "c": 10.86, "beta": 118.19}, "sites": [["Ba", "2a", 0, 0, 0], ["Ba", "4i", 0.1148, 0, 0.4249], ["Sr", "4i", 0.314, 0, 0.1923], ["Au", "4i", 0.3215, 0, 0.7534]], "relaxed_in": "r²SCAN", "starting_structure": "a calculated one from the Alexandria database"}, "ground_state": {"method": "r²SCAN", "program": "dft", "energy_above_hull_meV_per_atom": 12, "magnetic_order": "ferromagnetic", "kind_of_order_is_decided_in_this_method": false}, "notes_on_the_results": {"notes": ["The plasma frequency is 2.14 eV along b, 2.11 at 8° from a and 1.71 at 8° from the normal to the ab plane, with a root mean square of 2.00.", "The resistivity times λ is 36.7 × 10⁻¹⁶ Ω m² along b, 39.1 at 6° from a and 52.2 at 6° from the normal to the ab plane, with a harmonic mean of 41.7.", "The mean plasma frequency is 1.56 eV for the majority spin and 1.25 eV for the minority spin, which add in squares. In these sums the two spins have 0.42 and 0.27 states per eV and atom, with root-mean-square velocities of 3.11 and 3.16 × 10⁵ m/s. With one relaxation time, the current's spin polarisation is 21%, in favour of the majority spin.", "The remaining notes are on the crystal's structure and ground state.", "The magnetic order is undecided, since no order with opposed spins was tried. DFT often gives a metal weak moments that the real one lacks, so this one's may not be real."]}, "run_times": {"this_property": ["r²SCAN single point with band energies, 8 runs (7 atoms, 288 k-points, spin-polarised): from 30 s (bands at 85 k-points) to 70 s (bands at 688 k-points) on 16 vCPUs (AMD EPYC), summing to 7.4 min.", "BoltzTraP2, band interpolation and Boltzmann transport, 4 runs (7 atoms, 11 bands): from 3 s (85 irreducible k-points) to 9 s (1,376 irreducible k-points) on 4 vCPUs, summing to 19 s.", "Together these used 2.0 vCPU-hours."]}}